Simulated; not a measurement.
{"formula": "La2AgSi2", "space_group": "C2/m", "property": "surface energy and work function", "of": {"face": "(0 1 0)", "termination": "La2AgSi2, with La2AgSi2 at 2.24 Å beneath it as cut"}, "method": {"name": "r²SCAN on a slab", "program": "dft", "known_error": "In our r²SCAN tests on four faces of Fe and Ni, work functions were 0.25 to 1.0 eV too low, and Fe's mean surface energy matched measurement; other magnets' are untested."}, "notes": ["The slab was started in the crystal's magnetic order, and no other was tried at the face.", "The surface stress is rough: in our test on one face of a metal, it went from 0.8 to 1.9 N/m with the mesh and the thickness.", "The cut breaks 18.2 La–Si (3.13 to 3.37 Å), 7.3 La–Ag (3.25 to 3.28 Å), 3.6 Ag–Si (2.58 Å) and 1.8 La–La (3.67 Å) bonds per nm², for the two new faces together.", "The slab is bare and stoichiometric. A learned potential (PET-OMat) chose its cut and starting positions, from which r²SCAN relaxed it. A reconstruction may have been missed, and no other thickness was tried.", "The remaining notes are on the crystal's structure and ground state.", "r²SCAN can give a metal moments that are too large, or that the real one lacks, and can choose the wrong order."], "caution": "The crystal's structure or ground state is in some doubt; see the notes after the results.", "structure": {"cell": {"a": 11.291, "b": 4.479, "c": 11.133, "beta": 118.99}, "sites": [["La", "4i", 0.1044, 0, 0.4081], ["La", "4i", 0.2915, 0, 0.8432], ["Ag", "4i", 0.4307, 0, 0.1781], ["Si", "4i", 0.0408, 0, 0.9201], ["Si", "4i", 0.3907, 0, 0.3928]], "relaxed_in": "r²SCAN", "starting_structure": "a calculated one from the Alexandria database", "slab": {"atoms": 50, "thickness_A": 11.2, "surface_cell": {"a": 11.13, "b": 11.38, "gamma": 119.8}}}, "values": {"surface_energy_J_per_m2": 1.24, "work_function_eV": 3.37, "tensile_surface_stress_averaged_over_directions_N_per_m": 0.7, "outer_atoms_move_out_from_slab_middle_A": {"La": {"least": -0.24, "greatest": 0.12}, "Ag": -0.04, "Si": {"least": -0.2, "greatest": -0.06}}}, "ground_state": {"method": "r²SCAN", "program": "dft", "energy_above_hull_meV_per_atom": 26, "magnetic_order": "ferromagnetic", "kind_of_order_is_decided_in_this_method": false}, "notes_on_the_results": {"notes": ["The remaining notes are on the crystal's structure and ground state.", "The magnetic order is undecided, since the lowest states are too close to rank with confidence."]}, "run_times": {"this_property": ["The learned potential PET-OMat, first guess at the structure, which DFT may not use (10 atoms): 13 s on 4 vCPUs (AMD EPYC).", "The learned potential PET-OMat, screening and relaxations of candidate slabs, 3 runs (at most 96 atoms): from 28 s (1 face) to 2.8 min (14 faces) on 16 vCPUs, summing to 4.0 min.", "r²SCAN relaxation in a fixed cell, 3 runs (spin-polarised, cell with vacuum, 6 steps): from 44 s (20 atoms, 36 k-points) to 6.2 min (20 atoms, 81 k-points) on 16 vCPUs, summing to 9.2 min.", "r²SCAN single point, 6 runs (spin-polarised): from 75 s (10 atoms, 936 k-points) to 6.6 min (50 atoms, 25 k-points, cell with vacuum) on 16 vCPUs, summing to 17 min.", "Together these used 8.0 vCPU-hours.", "These runs were for 3 cuts of its faces together."]}}